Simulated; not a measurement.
{"formula": "NiZrTeO6", "space_group": "P-31c", "property": "altermagnetism and spin splitting", "method": {"name": "r²SCAN+U (U = 2.4 eV on Ni)", "program": "dft", "known_error": "Its classing of a given order agreed with a second analysis for all 137 antiferromagnets in our tests, and r²SCAN overstated the largest splitting by 40% in the one metal that we set against photoemission (Yang et al., arXiv:2405.12575)."}, "notes": ["These values belong to the calculated collinear order, which may well not be the real one, and another order would have others.", "In the calculated order, spins are opposed in all of the Ni–Ni pairs at 4.39 Å and in none at 5.27 Å. The real crystal's pattern can be another.", "The remaining notes are on the crystal's structure and ground state.", "In our tests on oxides of divalent Mn or Ni, the gap in r²SCAN with a U was mostly too narrow, by up to 1.8 eV.", "r²SCAN+U can choose the wrong magnetic order, or give one to a crystal that really has none."], "structure": {"cell": {"a": 5.272, "c": 8.773}, "sites": [["Ni", "2b", 0, 0, 0], ["Zr", "2c", "1/3", "2/3", 0.25], ["Te", "2d", "2/3", "1/3", 0.25], ["O", "12i", 0.0247, 0.36, 0.6303]], "relaxed_in": "r²SCAN+U (U = 2.4 eV on Ni)", "starting_structure": "a calculated one from the Alexandria database"}, "values": {"is_altermagnet": true, "largest_spin_moment_within_a_sphere_μB": 1.76, "wave_type": "g", "mean_splitting_in_the_top_1_eV_of_filled_states_eV": 0.017, "mean_splitting_in_the_bottom_1_eV_of_empty_states_eV": 0.011, "largest_splitting_in_those_filled_states_eV": 0.159, "is_clearly_below_other_sorts_of_order": null, "best_other_order_less_best_altermagnet_meV_per_magnetic_atom": 1.1}, "ground_state": {"method": "r²SCAN+U", "program": "dft", "energy_above_hull_meV_per_atom": 141, "magnetic_order": "antiferromagnetic"}, "notes_on_the_results": {"notes": ["It is an altermagnet, of g-wave type. No translation or inversion takes one spin's atoms to the other's, but a twofold rotation does. So the two spins' bands are split, with a sign that changes across four surfaces through Γ. Of the orders that were searched, the best that isn't an altermagnet lies 1.1 meV per Ni higher. That compares the best order of each sort on the structure and k-points of the search's rougher runs, and so leaves out what each gains by relaxing. An order that alternates from cell to cell is no altermagnet. For each of the 3 distinct ways to double the cell, the one that is most like this order was also run, with no atom moved from this order's own relaxed structure. The lowest of those, which alternates across the (101) planes, lies 1.7 meV per Ni higher. The energy that is given for the best other order counts the lowest of the doubled cells too.", "The splittings leave out spin–orbit coupling, and are between each band and the same band of the other spin at its k-point. A mean splitting is over a mesh of 1,009 k-points that is skewed to keep off the planes where symmetry allows no splitting. The largest splitting found in the top 1 eV of the filled states is 0.16 eV, between −1.09 and −0.93 eV from the valence top, at a point near k = (0.24, 0.04, 0.34). Bands are paired in order of energy, which understates a splitting where they cross. Here k is in the reciprocal axes of the conventional cell."]}, "run_times": {"this_property": ["r²SCAN+U single point with band energies, 2 runs (18 atoms, 245 k-points, bands at 252 k-points, spin-polarised): 32 to 42 s each on 16 vCPUs (AMD EPYC).", "r²SCAN+U single point, 4 runs (spin-polarised): from 13 s (18 atoms, 144 k-points) to 42 s (36 atoms, 72 k-points) on 16 vCPUs (AMD EPYC), summing to 1.9 min.", "Together these used 50 vCPU-minutes."]}}